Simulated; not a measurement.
{"formula": "Y2IrPdGa4", "space_group": "Amm2", "property": "Bader charges", "method": {"name": "r²SCAN, with Bader's analysis of the density", "program": "our DFT code", "known_error": "In our tests on over 100 crystals, our DFT code's and VASP's mean charges of an element differed by 0.01 e in the median, and by about 0.3 e at most, in perchlorates, where our DFT code's match a calculation with all the electrons."}, "notes": ["Sites are numbered by element in the order of the structure's list, and are given only where an element's atoms differ by 0.05 e or more.", "A Bader charge is not an oxidation state: in a salt it's usually smaller, and in an alloy it also counts how the atoms share the space.", "Our own script averages the atoms' charges, and gives any maximum of the density on a bond between two like atoms of a non-metal or metalloid to those atoms.", "Electrons between the atoms, as in an electride, count as an atom's unless the density has a maximum there.", "The values leave out spin–orbit coupling."], "structure": {"cell": {"a": 6.622, "b": 4.336, "c": 10.167}, "sites": [["Y", "2a", 0, 0, 0], ["Y", "2b", 0.5, 0, 0.1666], ["Ir", "2a", 0, 0, 0.2872], ["Pd", "2b", 0.5, 0, 0.8794], ["Ga", "4c", 0.195, 0, 0.7158], ["Ga", "4c", 0.3045, 0, 0.4497]], "relaxed_in": "r²SCAN", "starting_structure": "a calculated one from the Open Quantum Materials Database"}, "values": {"mean_charges_e": {"Y": 1.71, "Ir": -1.68, "Pd": -1.21, "Ga": -0.13}, "charges_of_unlike_sites_e": {"Ga1": -0.09, "Ga2": -0.17}, "mean_basin_volumes_Å3": {"Y": 15.2, "Ir": 24.7, "Pd": 21.5, "Ga": 17.3}}, "ground_state": {"method": "r²SCAN", "program": "our DFT code", "energy_above_hull_meV_per_atom": 9, "magnetic_order": "none"}, "run_times": {"this_property": ["Our DFT code, r²SCAN single point with Bader charges (8 atoms, 600 k-points): 53 s on 4 vCPUs (AMD EPYC)."]}}